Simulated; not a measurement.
{"formula": "SrV10O15", "space_group": "Cmce", "property": "lattice thermal conductivity", "of": {"temperature_K": 600}, "method": {"name": "the phonons' Boltzmann equation with three-phonon, four-phonon and isotope scattering but none by spins, and wave-like tunnelling between branches, on forces from r²SCAN+U", "program": "The DFT code, phono3py 4.13 and FourPhonon 1.3, with our own scripts for the force constants", "known_error": "Our test against measurement left out runs that failed such a check."}, "notes": ["Wavevectors q are in the reciprocal axes of the conventional cell.", "The remaining notes are on the crystal's structure and ground state.", "In our tests on oxides, the gap in r²SCAN with a U missed measured ones by 0.5 eV on average, and was about as often too wide as too narrow.", "r²SCAN+U can choose the wrong magnetic order, or give one to a crystal that really has none."], "caution": "Some of these results are doubtful; see the notes after them.", "structure": {"cell": {"a": 11.558, "b": 10.162, "c": 9.466}, "sites": [["Sr", "4a", 0, 0, 0], ["V", "8f", 0, 0.1785, 0.3693], ["V", "16g", 0.1246, 0.0853, 0.6432], ["V", "16g", 0.2444, 0.1661, 0.1179], ["O", "4b", 0.5, 0, 0], ["O", "8d", 0.2588, 0, 0], ["O", "8e", 0.25, 0.3226, 0.25], ["O", "8f", 0, 0.1523, 0.7609], ["O", "16g", 0.122, 0.2612, 0.0048], ["O", "16g", 0.1252, 0.0875, 0.2561]], "relaxed_in": "r²SCAN+U (U = 1 eV on V)", "starting_structure": "a measured one from the Crystallography Open Database"}, "values": {"conductivity_W_per_m_K": null}, "ground_state": {"method": "r²SCAN+U", "program": "dft", "energy_above_hull_meV_per_atom": 0, "magnetic_order": "antiferromagnetic", "kind_of_order_is_decided_in_this_method": false}, "notes_on_the_results": {"notes": ["The conductivity isn't settled, since the fitted force constants miss the cubic forces by 32.1%, where the limit is 25%. That is a failure of the fit, which in a magnet or a metal can come of the electrons changing their state as the atoms move.", "The solution itself came to 2.18 W/(m K), as a mean over directions. That and the figures below may be far off, and count as no values. The force constants were fitted to the forces in 36 randomly displaced supercells, with Born charges found by perturbation theory with PBEsol+U, on the crystal as relaxed in that, with a U of 2.4 eV on V.", "By direction, the solution came to 2.05 W/(m K) along a, 1.88 along b and 2.61 along c.", "The forces are those of the antiferromagnetic state that was calculated, at 0 K. Its spins or orbitals then have less symmetry than the crystal, so the fit averages the force constants over their domains, and misses the harmonic forces by 1.6%. Heat that the spins carry is left out, and so is their scattering of phonons. That scattering would lower the lattice's part, above all where the spins are disordered. In our test at 300 K, MnF₂, MnO and MnTe, and NiO and Fe₂O₃ with a U, came out at 0.7 to 1.4 times their measured conductivities, but Cr₂O₃ at 3.4 times.", "The heat capacity is 3.59 MJ/(m³ K). In displacements as large as classical thermal motion's, the cubic forces are 23% of the harmonic ones. The strongest bonds set that figure, which says little of a loosely held atom. Over all the modes, most of which carry little heat, the phonons' widths are on average 3.0% of their frequencies. Four-phonon collisions make 9% of the scattering of those that carry the heat.", "Half of the heat is carried by phonons below 109 cm⁻¹, and nine tenths below 277, in a spectrum that reaches 662. Half is carried by free paths of over 4.5 nm, in modes that hold 1.4% of the heat capacity. Half is carried by phonons that are faster than 2.6 km/s, and half by those that live longer than 1.7 ps. These medians follow whichever modes still carry the heat, so more scattering can raise them.", "By frequency, in steps of 50 cm⁻¹ from zero, the shares of the heat are 15, 26, 26, 13, 7, 5, 2 and 2%, with 4% above 400. By branch, counted from the lowest at each wavevector, the first 6 carry 3, 10, 1, 3, 6 and 5%, and the other 150 together 73%.", "These are the 8 modes with the largest shares of the heat on this mesh of 90 wavevectors, each with its number of equivalent wavevectors, its frequency, speed and lifetime, and their joint share: branch 2 at q = (0, 0, 1/5), ×2, 31 cm⁻¹, 4.1 km/s, 16 ps, 4.0%; branch 9 at q = (0, 1/3, 1/5), ×4, 104 cm⁻¹, 5.8 km/s, 2.0 ps, 3.0%; branch 7 at q = (1/3, 0, 0), ×2, 79 cm⁻¹, 5.5 km/s, 4.0 ps, 2.9%; branch 2 at q = (1/3, 0, 0), ×2, 40 cm⁻¹, 3.5 km/s, 9.1 ps, 2.7%; branch 4 at q = (0, 0, 1/5), ×2, 49 cm⁻¹, 4.8 km/s, 7.3 ps, 2.5%; branch 1 at q = (0, 0, 1/5), ×2, 29 cm⁻¹, 3.6 km/s, 12 ps, 2.4%; branch 5 at q = (1/3, 1/3, 1/5), ×8, 61 cm⁻¹, 2.8 km/s, 3.5 ps, 1.9%; branch 12 at q = (2/3, 0, 0), ×2, 141 cm⁻¹, 6.1 km/s, 3.1 ps, 1.8%. The modes nearest Γ also stand for the longer waves that the mesh misses, so their shares, and those of the lowest frequencies, depend on the mesh.", "It would be 11% higher without four-phonon scattering, the same with one isotope of each element, and the same by relaxation times. Tunnelling between modes gives 38% of it, or 0.82 W/(m K), which is left out of the shares of the heat above. Our own correction for the longest sound waves, which phono3py's mesh samples poorly, gives 6% of the conductivity. In grains of 100 nm, whose walls scatter every phonon, it is 2.05 W/(m K), or 94% as much. That includes 0.82 W/(m K) of tunnelling, which was calculated again with the walls' scattering added to the modes' widths. Of the heat in those grains, tunnelling aside, half is carried below 120 cm⁻¹ and nine tenths below 284, and the lowest three branches carry 11%. With tunnelling, the conductivity within such a grain is 1.94 W/(m K) along a, 1.81 along b and 2.40 along c. Tunnelling isn't calculated again for the mean values without four-phonon scattering and with one isotope of each element, but is held at 0.82 W/(m K).", "By the fitted force constants, the lowest optical mode at Γ is 39 cm⁻¹, with 93% of its kinetic energy on Sr; and the lowest mode of the waves that double the cell, at the zone-boundary point q = (1, 0, 0), is 40 cm⁻¹, with 98% of its kinetic energy on Sr. Under 40 cm⁻¹ the fit can be off by tens of cm⁻¹, and can hide a weak instability. A mode can be low because its atoms are heavy, so these shares needn't show which atom is held most loosely.", "A separate calculation of its harmonic spectrum, by frozen waves, found no imaginary mode at its own wavevectors.", "The remaining notes are on the crystal's structure and ground state.", "The magnetic order is undecided, since the lowest states are too close to rank with confidence.", "In its magnetic order, a distortion strains the crystal by up to 0.3% and shifts atoms by up to 0.02 Å, which is averaged out in the structure that is given."]}, "run_times": {"this_property": ["Drawing of randomly displaced supercells: 6 s on 4 vCPUs (AMD EPYC).", "r²SCAN+U single point, 39 runs (spin-polarised): from 3.5 min (156 atoms, 4 k-points) to 53 min (260 atoms, 2×2×2 k-mesh) on 16 vCPUs, summing to 8.4 h.", "r²SCAN+U single point (260 atoms, 6 k-points, spin-polarised): 29 min on 32 vCPUs (AMD EPYC).", "PBEsol+U single point, 4 runs (52 atoms, spin-polarised): from 21 s (16 k-points) to 2.0 min (96 k-points) on 16 vCPUs (AMD EPYC), summing to 4.2 min.", "PBEsol+U search for the lowest filling of the orbitals (52 atoms, 6 k-points, spin-polarised, light settings): 3.4 min on 16 vCPUs (AMD EPYC).", "PBEsol+U relaxation (52 atoms, 36 k-points, spin-polarised, 7 steps): 2.1 min on 16 vCPUs (AMD EPYC).", "PBEsol+U single point with band energies, 2 runs (52 atoms, 72 k-points, spin-polarised): 2.0 min (bands at 30 k-points) and 4.1 min (bands at 96 k-points) on 16 vCPUs (AMD EPYC).", "PBEsol+U DFPT permittivity and Born charges with their ground state (52 atoms, 48 k-points, further k-points of its own for the field's response, spin-polarised): 11 min on 16 vCPUs (AMD EPYC).", "phono3py and FourPhonon, phonon Boltzmann transport with three-phonon scattering and randomly sampled four-phonon processes, after a fit of force constants to given forces (52 atoms, 90 three-phonon q-points): 15 min on 16 vCPUs (AMD EPYC).", "Together these used 160 vCPU-hours."]}}